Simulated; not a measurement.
{"formula": "Ra2AcBiO6", "space_group": "R-3", "property": "band gap under pressure", "method": {"name": "r²SCAN, from cells of slightly less and more volume with the shape and atoms relaxed, at 0 K", "program": "dft", "known_error": "In our tests of r²SCAN on nine mostly stiff crystals without moments, the gap's dE/d ln V was on average 1.0 eV from the measured one and its dE/dP 7 meV per GPa, though a soft crystal's error per GPa can be many times that."}, "notes": ["The slopes leave out spin–orbit coupling, which can change them.", "The remaining notes are on the crystal's structure and ground state.", "Nearly all the compounds of Ra from which the hull is built are copies of like elements' compounds, so a missing competing phase is likelier than usual.", "The gap in r²SCAN is typically 20 to 30% too narrow, by our tests.", "With spin–orbit coupling a gap in r²SCAN is usually too narrow, so it needn't be nearer the real one than the gap without."], "caution": "Some of these results are doubtful; see the notes after them.", "values": {"gap_slope_with_pressure_meV_per_GPa": 45.6, "gap_slope_with_log_volume_eV": -4.89, "least_direct_gap_slope_with_log_volume_eV": -7.23, "hydrostatic_bulk_modulus_GPa": 107}, "structure": {"cell": {"a": 6.404, "c": 15.426}, "sites": [["Ra", "6c", 0, 0, 0.2475], ["Bi", "3a", 0, 0, 0], ["Ac", "3b", 0, 0, 0.5], ["O", "18f", 0.0275, 0.4583, 0.7456]], "relaxed_in": "r²SCAN", "starting_structure": "a guess, made by putting other elements into another crystal's structure, with its cell estimated from like compounds, by learned potentials and a fit to DFT's volumes"}, "ground_state": {"method": "r²SCAN", "program": "dft", "energy_above_hull_meV_per_atom": 0, "band_gap_eV": 2.61, "band_gap_with_spin_orbit_eV": 2.37, "magnetic_order": "none"}, "notes_on_the_results": {"notes": ["With 2% less and more volume (steps of 0.02 in ln V), and the shape and atoms relaxed, the pressure changes by +2.24 and −2.05 GPa, which is a bulk modulus of 107 GPa. Each 1% of volume changes a by 0.29% and c by 0.42%.", "The r²SCAN gap changes by +98 meV when squeezed and by −98 meV when stretched, so dE/d ln V is −4.89 eV and dE/dP is 45.6 meV per GPa.", "The least direct gap changes by +146 meV when squeezed and by −143 meV when stretched, so its dE/d ln V is −7.23 eV and its dE/dP is 67.4 meV per GPa.", "Its elastic constants didn't settle whether the structure is mechanically stable, and these results are for it with its symmetry kept."]}, "run_times": {"this_property": ["r²SCAN relaxation in a fixed cell, 5 runs (10 atoms, 6×6×6 k-mesh): from 19 s (4 steps) to 33 s (5 steps) on 16 vCPUs (Intel Xeon), summing to 2.0 min.", "r²SCAN single point with band energies, 3 runs (10 atoms, 4×4×4 k-mesh): from 8 s to 21 s (both of those: bands at 43 k-points) on 4 vCPUs, summing to 49 s.", "Together these used 35 vCPU-minutes."]}}